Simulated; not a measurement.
{"formula": "V6GaAl2", "space_group": "P-1", "property": "electric field gradients and quadrupole couplings", "method": {"name": "r²SCAN", "program": "dft", "known_error": "In our tests on 74 crystals, none a known magnet or with a U, 83 quadrupole couplings lay typically 10% from the measured ones, but small ones can be far off, and in four salts with nearly degenerate d orbitals Fe's Mössbauer splittings were mostly 1.6 to 3 times too large."}, "notes": ["The gradients are for atoms at rest. Vzz is the tensor's principal value of largest size. A coupling is the size of eQVzz/h, for the isotope's tabulated quadrupole moment Q (Stone, IAEA, INDC(NDS)-0833, 2021). A site's number counts its element's sites in the structure's order.", "The gradients are those of the magnetic state, whose order, uneven filling of the orbitals or slight distortion can give a site a gradient or an asymmetry that the structure's symmetry forbids. Where it makes a site's atoms differ, the largest is given. An NQR line leaves out the hyperfine field of that order, which would split it."], "caution": "Some of these results are doubtful; see the notes after them.", "values": {"sites": {"V1": {"Vzz_1e21_V_per_m2": 1.86, "asymmetry": 0.67, "isotope": "51V", "quadrupole_coupling_size_MHz": 2.34, "highest_NQR_line_MHz": 0.477}, "V2": {"Vzz_1e21_V_per_m2": 3.98, "asymmetry": 0.38, "isotope": "51V", "quadrupole_coupling_size_MHz": 5.0, "highest_NQR_line_MHz": 1.06}, "V3": {"Vzz_1e21_V_per_m2": 3.01, "asymmetry": 0.47, "isotope": "51V", "quadrupole_coupling_size_MHz": 3.79, "highest_NQR_line_MHz": 0.793}, "Ga": {"Vzz_1e21_V_per_m2": -8.72, "asymmetry": 0.27, "isotope": "69Ga", "quadrupole_coupling_size_MHz": 36.1, "highest_NQR_line_MHz": 18.2}, "Al": {"Vzz_1e21_V_per_m2": -1.76, "asymmetry": 0.17, "Vzz_axis": "at 35° to its shortest bond (to V)", "isotope": "27Al", "quadrupole_coupling_size_MHz": 6.23, "highest_NQR_line_MHz": 1.86}}}, "structure": {"cell": {"a": 2.606, "b": 6.756, "c": 7.335, "alpha": 98.65, "beta": 92.6, "gamma": 101.12}, "sites": [["V", "2i", 0.058, 0.3176, 0.5575], ["V", "2i", 0.2095, 0.6747, 0.1097], ["V", "2i", 0.3411, 0.9971, 0.6669], ["Ga", "1a", 0, 0, 0], ["Al", "2i", 0.41, 0.3544, 0.2327]], "relaxed_in": "r²SCAN", "starting_structure": "a calculated one from the Alexandria database"}, "ground_state": {"method": "r²SCAN", "program": "dft", "energy_above_hull_meV_per_atom": 97, "magnetic_order": "antiferromagnetic", "kind_of_order_is_decided_in_this_method": false}, "notes_on_the_results": {"notes": ["By Löwdin's projections, Al's p orbital along the axis of Vzz holds 0.99 electrons, and the two across it 0.81 each on average. These counts move charge from anions to cations, so they compare only between sites with like neighbours, and to about 0.03 electron. In our tests an imbalance of under 0.2 electron followed the gradient poorly.", "At V1, V2, V3 and Ga, a coarser mesh of k-points may change the gradient by up to a quarter, or by 0.04 × 10²¹ V/m² where it is small.", "The remaining notes are on the crystal's structure and ground state.", "The magnetic order is undecided, since the lowest states are too close to rank with confidence. DFT often gives a metal weak moments that the real one lacks, so this one's may not be real."]}, "run_times": {"this_property": ["r²SCAN single point with electric field gradients, 2 runs (18 atoms, spin-polarised): 1.9 min (396 k-points) and 4.3 min (832 k-points) on 16 vCPUs (AMD EPYC).", "r²SCAN single point (18 atoms, 420 k-points, spin-polarised): 2.5 min on 16 vCPUs (AMD EPYC).", "Together these used 2.3 vCPU-hours."]}}